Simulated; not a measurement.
{"formula": "Ca2PdCu3As4", "space_group": "P-4m2", "property": "relaxed structure and formation energy", "method": {"name": "r²SCAN", "program": "dft", "known_error": "On compounds other than oxides and halides in our tests, it missed measured formation enthalpies by 0.06 eV per atom and volumes by 1.6% on average. Its competing phases and elements may have used any of our builds. Put on one zero, their energies agreed within 0.13 meV per atom in nine of ten, but about one magnetic run in fifty ended in another state."}, "notes": ["A learned potential took the relaxation's first steps, and DFT finished it. No distortion of lower symmetry was looked for, except any that an order of spins or orbitals brings, so the crystal may be unstable against one.", "The hull is built from a list of measured and predicted phases of these elements, in the same method. Most of those were relaxed by a learned potential and then loosely by DFT, which in a few left the potential's cell as it was.", "In our tests the cohesive energies of 22 transition metals missed by 0.4 eV per atom on average, and a compound carries its elements' errors in proportion.", "The states at the Fermi level are averaged over about 0.1 eV.", "A label such as Cu1 counts that element's sites, in the structure's order.", "Our list of phases has no other structure of this formula, so none was compared."], "structure": {"cell": {"a": 4.23, "c": 10.04}, "sites": [["Ca", "2g", 0, 0.5, 0.2475], ["Pd", "1a", 0, 0, 0], ["Cu", "1b", 0.5, 0.5, 0], ["Cu", "2g", 0, 0.5, 0.6276], ["As", "1c", 0.5, 0.5, 0.5], ["As", "1d", 0, 0, 0.5], ["As", "2g", 0, 0.5, 0.8622]], "relaxed_in": "r²SCAN", "before_relaxation": {"source": "a calculated one from the Alexandria database", "space_group": "P-4m2", "cell": {"a": 4.284, "c": 10.084}, "sites": [["Ca", "2g", 0, 0.5, 0.2479], ["Pd", "1a", 0, 0, 0], ["Cu", "1b", 0.5, 0.5, 0], ["Cu", "2g", 0, 0.5, 0.6281], ["As", "1c", 0.5, 0.5, 0.5], ["As", "1d", 0, 0, 0.5], ["As", "2g", 0, 0.5, 0.8634]]}}, "values": {"formation_energy_eV_per_atom": -0.608, "energy_above_hull_meV_per_atom": 63, "cohesive_energy_eV_per_atom": 3.75, "band_gap_eV": 0.0, "states_at_fermi_level_per_eV_per_atom": 0.37, "unenhanced_sommerfeld_coefficient_mJ_per_K2_per_mol_of_atoms": 0.88, "density_g_per_cm3": 6.26, "volume_Å3_per_atom": 17.97, "magnetic_order": "none", "dimensions_of_bonding": 3, "is_polar": false, "nearest_neighbours_Å": {"Cu–As": 2.36, "Pd–As": 2.53, "Ca–As": 3.19}, "neighbours": {"Ca": "8 As (4 at 3.19 and 4 at 3.30 Å), 6 Cu (4 at 3.24 and 2 at 3.26 Å) and 2 Pd at 3.26 Å [1 more As at 3.87 Å]", "Pd": "4 As at 2.53 Å, 4 Cu at 2.99 Å and 4 Ca at 3.26 Å [PdAs₄ tetrahedron, angles 107 to 114°]", "Cu1": "4 As at 2.53 Å, 4 Pd at 2.99 Å and 4 Ca at 3.26 Å [CuAs₄ tetrahedron, angles 107 to 114°]", "Cu2": "5 As (1 at 2.36 and 4 at 2.47 Å) [distorted CuAs₅ square pyramid]", "As1 and As2": "4 Cu at 2.47 Å and 4 Ca at 3.30 Å", "As3": "3 Cu (1 at 2.36 and 2 at 2.53 Å), 2 Pd at 2.53 Å and 4 Ca at 3.19 Å"}, "shortest_distances_of_other_pairs_Å": {"Cu–Cu": 3.94}, "lowest_mixture_of_other_formulas": [{"formula": "CaCuAs", "space_group": "P6_3/mmc", "share_of_atoms": 0.6, "formation_energy_eV_per_atom": -0.946, "structure_is_from": "the Materials Project"}, {"formula": "PdAs2", "space_group": "Pa-3", "share_of_atoms": 0.3, "formation_energy_eV_per_atom": -0.345, "structure_is_from": "the Materials Project"}, {"formula": "Cu", "share_of_atoms": 0.1}], "energy_above_that_mixture_meV_per_atom": 63}, "notes_on_the_results": {"notes": ["Through its 8 As, Ca shares faces with 4 Ca and 5 Cu, edges with 4 Ca, 2 Pd and 2 Cu, and corners with 4 Ca, 4 Pd and 8 Cu. Through its 4 As, Pd shares edges with 4 Ca and 4 Cu, and corners with 8 Ca, 4 Pd (Pd–As–Pd 114°) and 4 Cu. Through its 4 As, Cu1 shares edges with 4 Ca and 4 Pd, and corners with 8 Ca and 8 Cu (Cu–As–Cu 114 to 123°). Through its 5 As, Cu2 shares faces with 5 Ca, edges with 4 Cu, and corners with 4 Ca, 2 Pd and 6 Cu (Cu–As–Cu 118 to 123°).", "The formation energy is relative to fcc Ca, fcc Pd (ferromagnetic in r²SCAN, unlike the real metal; the moments lower that metal by about 10 meV per Pd atom), fcc Cu and black As (not its usual form).", "No lower state came from starting with parallel or opposed spins."]}, "run_times": {"relaxation_and_ground_state": ["The learned potential PET-MAD, first guess at the structure, which DFT may not use (10 atoms): 21 s on 4 vCPUs (Intel Xeon).", "r²SCAN single point, 8 runs (10 atoms): from 14 s (196 k-points, light settings) to 29 s (486 k-points) on 4 vCPUs (AMD EPYC), summing to 2.6 min.", "r²SCAN single point, 3 runs (20 atoms, spin-polarised, light settings): from 18 s (98 k-points) to 27 s (128 k-points) on 16 vCPUs (AMD EPYC), summing to 64 s.", "r²SCAN relaxation (10 atoms, 200 k-points, 6 steps): 39 s on 4 vCPUs (AMD EPYC).", "r²SCAN single point with band energies (10 atoms, 256 k-points, bands at 126 k-points): 19 s on 16 vCPUs (AMD EPYC).", "Together these used 37 vCPU-minutes."]}}